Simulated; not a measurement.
{"formula": "Fr2ZrW3O12", "space_group": "C2", "property": "point defect", "of": {"defect": "Nb on W's site", "site": ["W", "2b", 0, 0.4798, 0.5]}, "method": {"name": "r²SCAN supercell at one k-point, searched from several starting structures in PBEsol, relaxed in VASP, given its energies by single points in our DFT code, corrected for its size, and set against HSE06's band edges", "program": "VASP 6.6.1 for the supercells' structures, with our DFT code for their energies, our DFT code for the band edges and the permittivity, and pydefect 0.10.1 for the correction", "known_error": "Twenty-four acceptors' levels were 0.26 eV from measured ones on average, and mostly too deep; formation energies were 0.5 eV off for Schottky and Frenkel pairs, nearly all in halides, and a like calculation of neutral oxygen vacancies was 0.8 eV off. All those tests but the oxygen vacancies' had VASP's energies for the supercells, and not our DFT code's. The cells weren't relaxed again in our DFT code, which would usually change the energies only slightly."}, "notes": ["Where Nb has a partly filled d or f shell, its levels are less sure, since r²SCAN misplaces such a shell.", "The remaining notes are on the crystal's structure and ground state.", "Nearly all the compounds of Fr from which the hull is built are copies of like elements' compounds, so a missing competing phase is likelier than usual.", "In a wide-gap oxide of Ti, V, Nb, Ta, Mo or W, the gap in r²SCAN is typically 0 to 15% below the measured edge of absorption, by our tests."], "caution": "Some of these results are doubtful; see the notes after them.", "structure": {"cell": {"a": 12.809, "b": 7.478, "c": 7.409, "beta": 124.93}, "sites": [["Fr", "4c", 0.1274, 0, 0.3775], ["Zr", "2a", 0, 0.5262, 0], ["W", "2b", 0, 0.4798, 0.5], ["W", "4c", 0.247, 0.735, 0.9796], ["O", "4c", 0.0617, 0.5257, 0.3288], ["O", "4c", 0.1214, 0.3238, 0.689], ["O", "4c", 0.1275, 0.6922, 0.6924], ["O", "4c", 0.1316, 0.3288, 0.0577], ["O", "4c", 0.1354, 0.718, 0.0659], ["O", "4c", 0.1901, 0.0125, 0.9399]], "relaxed_in": "r²SCAN", "starting_structure": "a guess, made by putting other elements into another crystal's structure, with its cell estimated from like compounds, by learned potentials and a fit to DFT's volumes"}, "values": {"host_band_gap_eV": 4.39, "stable_charges": null, "transition_levels": [{"charges": "+3/+2", "above_valence_band_eV": 0.82, "below_conduction_band_eV": 3.56}, {"charges": "+2/+1", "above_valence_band_eV": null, "below_conduction_band_eV": null}, {"charges": "+1/-1", "above_valence_band_eV": null, "below_conduction_band_eV": null}], "formation_energy_with_fermi_level_at_valence_band_top_eV": {"+3": null, "+2": null, "+1": null, "-1": 2.84}, "formation_energy_with_fermi_level_in_mid_gap_eV": 0.65, "growth_for_these_energies": {"favours_the_defect": "most", "chemical_potentials_from_elements_at_0_K_eV": {"Nb": -7.78, "W": -6.55}, "in_equilibrium_with": ["O₂ gas at 1000 K and 1 bar", "solid ZrO₂ from the Materials Project", "solid Fr₂WO₄ (structure by analogy)", "solid FrNbWO₆ (structure by analogy)"]}, "unpaired_electrons": {"+3": null, "+2": null, "+1": 0, "-1": 0}}, "ground_state": {"method": "r²SCAN", "program": "our DFT code", "energy_above_hull_meV_per_atom": 0, "magnetic_order": "none"}, "notes_on_the_results": {"notes": ["Charges from +3 to −1 were calculated, in a supercell of 72 atoms whose images lie 10.5 Å apart. There, at one mean-value k-point, away from Γ, VASP relaxed 17 defect structures with PBEsol, and then, with r²SCAN, the best at each charge that the defect held. A relaxation stops, often at its first step in the second functional, once it is predicted to gain under 4 meV more in the first or 8 meV in the second, and that gain is counted. One that runs out of steps may have up to 50 meV left. The size correction (after Kumagai and Oba) uses a static permittivity of 19 to 26 by axis. Of two sites it is on the one that is lowest at a charge of −1, by 0.02 eV in PBEsol. Its other charges were started only there, and on another site its levels may differ.", "Aligned by the mean electrostatic potential, HSE06's valence-band top lies 0.71 eV below r²SCAN's, and its conduction-band bottom 0.38 eV above r²SCAN's, whose gap is 3.29 eV with the supercell's settings. These values leave out spin–orbit coupling, which narrows the ground state's gap by 0.05 eV. Unless it is said below, a deep level stays put while those edges move, so its depth changes by that edge's shift.", "The formation energies and levels are from single points in our DFT code with r²SCAN, at the same k-point, on the structures that VASP relaxed: the perfect cell's and the defect's at charges of +3, +2, +1, 0 and −1, and also as the trapped hole distorts it. The elements' energies are our DFT code's too, as the chemical potentials are. The structures, the spins, the orbitals that decide which states count and the relaxation that follows a capture are VASP's. So are r²SCAN's own gap and band edges above, and the energy by which the perfect crystal traps a carrier, which therefore compares only roughly with the energies here.", "At a charge of −1, it has 6 O at 1.89 to 2.21 Å, where W had 6 O at 1.80 to 2.13 Å. At a charge of +2, with one unpaired electron and 88% of the atoms' spin on two O, it has 5 O at 1.85 to 2.22 Å, where W had 6 O at 1.80 to 2.13 Å (of which 1 O is now 2.31 Å away), and lies 0.5 Å off the site, and one O atom has moved 1.5 Å off its site, and two O have formed a bond of 1.36 Å. At a charge of +3, it has 5 O at 1.82 to 2.20 Å, where W had 6 O at 1.80 to 2.13 Å (of which 1 O is now 2.25 Å away), and lies 0.8 Å off the site, and one O atom has moved 1.7 Å off its site, and two O have formed a bond of 1.48 Å.", "At a charge of +1 it or the atoms near it can rearrange, but the best such structure that was found misses being stable by 0.57 eV where it comes nearest: it has 6 O at 1.93 to 2.12 Å, where W had 6 O at 1.80 to 2.13 Å, and lies 0.5 Å off the site, and one O atom has moved 1.6 Å off its site, and two O have formed a bond of 1.49 Å.", "The following capture's numbers are only for information, and aren't settled, since one of its two states is never stable. At a charge of 0 the defect can capture an electron from the conduction-band bottom, which frees 3.46 eV. The atoms then move, by 4.2 amu^½ Å in mass-weighted distance, and give 1.25 eV to phonons, so the emission peaks at 2.22 eV. Of that relaxation, 0.34 eV is the correction for the cell's size, mostly for the ions' polarisation beyond it. The motion and its forces are only those within the cell. By the forces that set off that motion, the phonons' mean energy is 54 meV, and so the Huang–Rhys factor is 23. That makes the band 0.61 eV wide at half its height in the cold, and 0.69 eV at 300 K. The two states' parabolas cross 0.98 eV up, which is the classical barrier to capture without light. Any error in HSE06's gap passes into these energies. This capture is at the level (0/−1), 0.92 eV above the valence-band top and 3.46 eV below the conduction-band bottom. That isn't among the levels above, since the state at a charge of 0 misses being stable by 0.40 eV where it comes nearest. In that state the hole traps itself. 66% of its orbital is on one O, with 16% in all on two more O nearby. The first O's bond to Nb, of 1.89 Å, lengthens by 0.18 Å, its bond to W, of 2.04 Å, lengthens by 0.05 Å, and its 3 bonds to Fr, of 3.34 to 3.77 Å, change by between −0.13 and +0.23 Å.", "The closed shell at a charge of +1 came out unstable beside a stable open one, from whose structure it wasn't started. So a lower form or spin of it may have been missed, and its energy and levels aren't settled.", "These numbers aren't settled, and are only for information. With the Fermi level at the valence-band top, the formation energy came out at 0.75 eV at a charge of +1.", "With the Fermi level at the valence-band top, the formation energy is 1.92 eV at a charge of 0. By these runs that charge is never stable.", "O₂ is taken as no richer than at 1000 K and 1 bar, and all else is at 0 K. With the Fermi level near enough to the valence-band top, or less than 1.55 eV below the conduction-band bottom, its energy is below zero, so it would form until it had pushed the Fermi level back.", "By this method, the last hole at a charge of +3 is bound hardly more deeply, if at all, than one that traps itself in the perfect crystal, which gains 0.79 eV with its self-interaction avoided. So it may belong or pass to the host, and that charge may not be stable. This Nb has no valence electron left to give once the defect's charge is −1, so at +3 the further holes are on the host's atoms. Only the nearest neighbours are listed, so longer bonds may be left out. In such a compound of W, HSE06's gap may be too wide as well as too narrow, and the levels' depths err with it. The edges' error also passes into the formation energies of charged states, and of those with a shallow or localised carrier.", "With two or more holes, this defect may have a lower structure than the search found, since two O atoms can then bond, and not every pair was tried. So the values that this is likeliest to change aren't given, and the others are for the structures that were found."]}, "run_times": {"this_property": ["Our DFT code, r²SCAN single point, 8 runs: from 34 s (18 atoms, 3×3×3 k-mesh) to 8.5 min (72 atoms, 1 k-point, spin-polarised, charged cell) on 4 vCPUs (Intel Xeon), summing to 31 min.", "Our DFT code, HSE06 single point with band energies (18 atoms, 16 k-points, bands at 2 k-points): 1.7 min on 16 vCPUs (Intel Xeon).", "Our DFT code, r²SCAN single point with band energies, 2 runs (18 atoms, 4×4×4 k-mesh): 93 s (bands at 4 k-points) and 1.9 min (bands at 14 k-points) on 4 vCPUs (Intel Xeon).", "Our DFT code, r²SCAN DFPT Γ-point phonons, permittivity and Born charges with their ground state (18 atoms, 3×3×3 k-mesh, 4×4×4 k-mesh for the field's response in a reduced basis): 8.2 min on 16 vCPUs (AMD EPYC).", "pydefect, finite-size charge corrections, 27 runs: 2 to 4 s each on 4 vCPUs (AMD EPYC), summing to 67 s.", "Its runs, timed or not, include those on the perfect crystal, and any on an element, but not those behind its hull of competing phases."]}}